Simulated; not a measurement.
{"formula": "Gd3MgAlS7", "space_group": "P6_3", "property": "band gap and magnetic moments under pressure", "method": {"name": "r²SCAN, from cells of slightly less and more volume with the shape and atoms relaxed, at 0 K", "program": "dft", "known_error": "In our tests of r²SCAN on nine mostly stiff crystals without moments, the gap's dE/d ln V was on average 1.0 eV from the measured one and its dE/dP 7 meV per GPa, though a soft crystal's error per GPa can be many times that, and those tests say nothing of a magnet's slopes."}, "notes": ["The remaining notes are on the crystal's structure and ground state.", "The gap in r²SCAN is typically 20 to 30% too narrow, by our tests.", "r²SCAN can choose the wrong magnetic order, or give one to a crystal that really has none."], "caution": "The crystal's structure or ground state is in some doubt; see the notes after the results.", "structure": {"cell": {"a": 9.78, "c": 6.171}, "sites": [["Gd", "6c", 0.1512, 0.38, 0], ["Mg", "2a", 0, 0, 0.3244], ["Al", "2b", "1/3", "2/3", 0.4231], ["S", "2b", "1/3", "2/3", 0.7852], ["S", "6c", 0.0946, 0.5734, 0.2696], ["S", "6c", 0.1024, 0.2413, 0.5843]], "relaxed_in": "r²SCAN", "starting_structure": "a calculated one from the Materials Project"}, "values": {"gap_slope_with_pressure_meV_per_GPa": 19.0, "gap_slope_with_log_volume_eV": -1.18, "least_direct_gap_slope_with_log_volume_eV": -1.91, "log_moment_slope_with_log_volume": 0.01, "hydrostatic_bulk_modulus_GPa": 62.0}, "ground_state": {"method": "r²SCAN", "program": "dft", "energy_above_hull_meV_per_atom": 10, "band_gap_eV": 2.56, "magnetic_order": "antiferromagnetic", "kind_of_order_is_decided_in_this_method": false}, "notes_on_the_results": {"notes": ["With 2% less and more volume (steps of 0.02 in ln V), and the shape and atoms relaxed, in the same magnetic order, the pressure changes by +1.30 and −1.18 GPa, which is a bulk modulus of 62.0 GPa. Each 1% of volume changes a by 0.33% and c by 0.33%.", "The r²SCAN gap changes by +22 meV when squeezed and by −25 meV when stretched, so dE/d ln V is −1.18 eV and dE/dP is 19.0 meV per GPa.", "The least direct gap changes by +38 meV when squeezed and by −38 meV when stretched, so its dE/d ln V is −1.91 eV and its dE/dP is 30.9 meV per GPa.", "The integral of the spin density's size, which is 1.79 μB per atom, changes by −0.02% when squeezed and by +0.02% when stretched, so d ln m/d ln V is 0.01.", "The remaining notes are on the crystal's structure and ground state.", "The magnetic order is undecided, since the lowest states are too close to rank with confidence."]}, "run_times": {"this_property": ["r²SCAN relaxation in a fixed cell, 7 runs (24 atoms, 96 k-points, spin-polarised): from 1.8 min (3 steps) to 4.3 min (5 steps) on 16 vCPUs, summing to 22 min.", "r²SCAN single point with band energies, 3 runs (24 atoms, 96 k-points, bands at 100 k-points, spin-polarised): 2.0 to 2.3 min each on 16 vCPUs (AMD EPYC), summing to 6.3 min.", "Together these used 7.7 vCPU-hours."]}}